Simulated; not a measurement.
{"formula": "BaCaMgAsP", "space_group": "Cmc2_1", "property": "point defect", "of": {"defect": "O on As's site"}, "method": {"name": "HSE06 supercell at one k-point, with the atoms held where r²SCAN+rVV10 left them after a search in PBEsol, and corrected for its size", "program": "VASP 6.6.1, with our DFT code for the band gap and the permittivities, and pydefect 0.10.1 for the correction"}, "notes": ["Charges from +1 to −1 were calculated, in a supercell of 50 atoms whose images lie 11.3 Å apart. There, at one mean-value k-point, away from Γ, VASP relaxed ten defect structures with PBEsol, and then, with r²SCAN+rVV10, the best at each charge that the defect held. A relaxation stops, often at its first step in the second functional, once it is predicted to gain under 4 meV more in the first or 8 meV in the second, and that gain is counted. One that runs out of steps may have up to 50 meV left. The size correction (after Kumagai and Oba) uses a static permittivity of 14.7 to 17.4 by axis.", "Only the nearest neighbours are listed, so longer bonds may be left out.", "A shallow level's depth isn't the hybrid's own, since the model takes its mass and permittivity from the study in r²SCAN."], "caution": "Some of these results are doubtful; see the notes after them.", "structure": {"cell": {"a": 4.394, "b": 17.381, "c": 7.118}, "sites": [["Ba", "4a", 0, 0.2018, 0], ["Ca", "4a", 0, 0.0287, 0.309], ["Mg", "4a", 0, 0.4066, 0.1412], ["As", "4a", 0, 0.4443, 0.5171], ["P", "4a", 0, 0.1613, 0.5511]], "relaxed_in": "r²SCAN+rVV10", "starting_structure": "a calculated one from the Open Quantum Materials Database"}, "values": {"host_band_gap_eV": 1.31, "stable_charges": [1, 0], "further_charges_may_be_stable": true, "transition_levels": [{"charges": "+1/0", "above_valence_band_eV": 1.29, "below_conduction_band_eV": 0.02, "kind": "shallow donor"}]}, "ground_state": {"method": "r²SCAN+rVV10", "program": "our DFT code", "energy_above_hull_meV_per_atom": 4, "magnetic_order": "none"}, "notes_on_the_results": {"notes": ["VASP then ran HSE06 on two of the defect's structures and on the perfect cell, with the atoms held. Those are the states that were stable in r²SCAN or might become so, and the hybrid hasn't tested any other charge. The valence-band top is the perfect cell's highest level, moved by r²SCAN's step from its k-point to the true top, and the gap of 1.3 eV is HSE06's by our DFT code.", "As the Fermi level rises through the gap, the defect's charge goes from +1 to 0. (+1/0) is shallow: no deeper state of its electron was found, and a hydrogen-like model with a calculated band mass of 0.36 free-electron masses binds it by roughly 0.019 eV. No negative state was found to be stable in the gap.", "Counting from the valence-band top, the study from r²SCAN+rVV10's energies, in the same gap, has (+1/0) shallow, about 0.019 eV from the conduction-band bottom by a hydrogen-like model.", "At a charge of +1, it has 2 Mg at 2.09 to 2.14 Å and 2 Ca at 2.39 Å, where As had 2 Mg at 2.75 Å, 4 Ca at 3.03 to 3.06 Å and 2 Ba at 3.36 Å (of which 2 Ba are now 4.03 Å away and 2 Ca are now 3.58 to 3.62 Å away), and lies 0.9 Å off the site.", "At a charge of −1 the extra electrons spread widely from each of the search's usual starting structures that settled in PBEsol, whose conduction band lies too low. So four distorted starting structures were relaxed again at a k-point where that band lies 0.25 eV higher. None gave a settled structure with those electrons localised in the gap. A DX centre isn't ruled out.", "The remaining notes are on the crystal's structure and ground state.", "At its size, the gap in r²SCAN+rVV10 is typically 20 to 40% too narrow, by our tests, and can be under half the real one."], "on_the_method": {"known_error": "Twenty donors' levels were 0.13 eV from measured ones on average, but the eight deeper than 0.1 eV were 0.3 off and the worst 1.2."}}, "run_times": {"this_property": ["Our DFT code, r²SCAN single point, 2 runs (10 atoms): 15 s (40 k-points) and 27 s (162 k-points) on 4 vCPUs (AMD EPYC).", "Our DFT code, r²SCAN single point with band energies, 2 runs (10 atoms, 40 k-points): 12 s (bands at 8 k-points) and 29 s (bands at 63 k-points) on 4 vCPUs (AMD EPYC).", "Our DFT code, HSE06 single point with band energies (10 atoms, 48 k-points, bands at 2 k-points): 2.2 min on 16 vCPUs (Intel Xeon).", "Our DFT code, r²SCAN single point with band energies (10 atoms, 80 k-points, bands at 4 k-points): 15 s on 4 vCPUs (Intel Xeon).", "Our DFT code, r²SCAN DFPT Γ-point phonons, permittivity and Born charges with their ground state (10 atoms, 120 k-points, further k-points of its own for the field's response): 2.9 min on 16 vCPUs (Intel Xeon).", "pydefect, finite-size charge corrections, 10 runs: 2 to 3 s each on 4 vCPUs, summing to 22 s.", "Its runs, timed or not, include those on the perfect crystal, and the semilocal search for the defect's structures."]}}